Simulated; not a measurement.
{"formula": "Na2AgRuF8", "space_group": "Cmmm", "property": "band gap", "method": {"name": "HSE06, without phonons or spin–orbit coupling", "program": "dft", "known_error": "In our one test on a magnet of a 4d or 5d metal HSE06's gap was about 2 eV wider than the measured one, and in 44 magnetic insulators of 3d metals it missed by 0.7 eV on average."}, "notes": ["Whether the gap is direct is judged in the zone of the magnetic cell, which is twice as large as the crystal's primitive cell and folds its bands.", "The remaining notes are on the crystal's structure and ground state.", "r²SCAN can choose the wrong magnetic order, or give one to a crystal that really has none."], "caution": "The crystal's structure or ground state is in some doubt; see the notes after the results.", "structure": {"cell": {"a": 6.838, "b": 7.078, "c": 7.069}, "sites": [["Na", "4k", 0, 0, 0.2427], ["Ag", "2b", 0.5, 0, 0], ["Ru", "2c", 0.5, 0, 0.5], ["F", "4g", 0.2037, 0, 0], ["F", "4h", 0.2243, 0, 0.5], ["F", "8n", 0, 0.318, 0.2987]], "relaxed_in": "r²SCAN", "starting_structure": "a calculated one from the Alexandria database"}, "values": {"band_gap_eV": 1.39, "gap_type": "direct", "least_direct_gap_eV": 1.39}, "ground_state": {"method": "r²SCAN", "program": "dft", "energy_above_hull_meV_per_atom": 14, "band_gap_eV": 0.32, "magnetic_order": "antiferromagnetic"}, "notes_on_the_results": {"notes": ["The remaining notes are on the crystal's structure and ground state.", "The ground state leaves out spin–orbit coupling, which is strong on Ru, and can change or remove the moments, and with them the order and any gap."]}, "run_times": {"this_property": ["HSE06 single point with band energies (24 atoms, 24 k-points, bands at 4 k-points, spin-polarised): 74 s on 16 vCPUs (Intel Xeon)."]}}